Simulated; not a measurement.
{"material": "amorphous SiO₂/largely crystalline HfO₂ with an oxide layer of 75% Sn and 25% Ti", "family": "dipole layers between amorphous silica and largely crystalline hafnia", "design": {"dopant": "Ti", "codopant": "Sn", "share": 75}, "added_cations_1e14_per_cm2": {"Sn": 5.44, "Ti": 1.81}, "method": "Learned potentials made this structure. NEP89 quenched the two films, and PET-MAD relaxed them, and then, with every mass set to 25 u, melted the middle of the stack at 5000 K, held it at 3200 K for 4.5 ps, cooled it to 1400 K in 9 ps and then to 100 K, and relaxed it. r²SCAN at 500 eV (PAW, Γ point, dipole correction) then relaxed it for up to 12 steps, towards 0.12 eV/Å. Atoms tagged 0 stayed where the potentials put them, and those tagged 2 moved as one body. The undoped stacks' and crystalline oxides' values were calculated beforehand in the DFT code, with the same PAW files. A threshold shift is the vacuum step of a blank, which is the same stack with a layer of HfO₂, less this stack's.", "check_against_measurements": "This method missed its check: for six elements, differences between mean shifts were 0.32 V off, where 0.25 was allowed and predicting no change gives 0.44. That supports a large change's direction, and not its size. The other quantities are unchecked. No measured shift was compared for Sn. Measured with Ti alone, in other stacks: about +0.25 V for 1 nm of its oxide (Maeng et al., Applied Physics Letters 96, 082905, 2010).", "limits": "There is no silicon channel, gate metal or fixed charge, and the layer was put at the interface by hand. The potentials have no explicit long-range electrostatics. PET-MAD's energies favour large dipoles more than r²SCAN's do, so it probably exaggerates differences between layers. The slab's free faces can set its gap. The melt's height is fixed by an assumed volume for each oxide, which the added thickness mostly repeats.", "note": "This is one small glass. Its step scatters from glass to glass by 0.6 to 1.2 V, depending on the layer, so only the mean of many is a prediction. A state's shares are as the DFT code divides it among the atoms, and another division would give other shares.", "zero_of_the_shifts": "The blank only adds HfO₂ to HfO₂, which should shift nothing, yet its vacuum step lies 0.26 ± 0.05 V from that of the stack with no layer, for an unknown cause. So the zero of these shifts is unsure by about that much, and those from the blank were mostly more negative than the measured ones. This layer's mean shift is negative from the blank and positive from the stack with no layer, so the calculation doesn't show which way it moves a threshold.", "threshold_shift_of_all_cells_V": {"mean": -0.177, "standard_error": 0.064, "cells": 120, "mean_from_the_stack_with_no_layer": 0.059}, "r2SCAN": {"vacuum_step_hafnia_less_silica_eV": -1.068, "slab_gap_eV": 1.901, "highest_filled_state_shares": {"Si": 0.0, "O": 0.96, "Hf": 0.04, "Sn": 0.0, "Ti": 0.0}, "lowest_empty_state_shares": {"Si": 0.0, "O": 0.52, "Hf": 0.06, "Sn": 0.39, "Ti": 0.02}, "threshold_shift_V": -0.711, "largest_force_left_eV_per_angstrom": 0.588, "dopants": {"Sn": {"effective_coordination_number": 5.03, "oxygen_bond_angstrom": 2.025, "share_of_its_oxygens_on_Si": 0.19, "share_of_its_oxygens_on_Hf": 0.74}, "Ti": {"effective_coordination_number": 4.35, "oxygen_bond_angstrom": 1.872, "share_of_its_oxygens_on_Si": 0.3, "share_of_its_oxygens_on_Hf": 0.7}}, "Si_O_Si_bridges": 43, "oxygens_on_one_Si": 10, "O_O_bonds": 0}, "structure_from_the_learned_potentials": {"cell_angstrom": [10.5, 10.5, 29.0], "elements": "Si O O Si O O O O O O O O O O Si O O O O Si O Si O Si O O O Si O O Si O Si Si O O O O O Si O O Si Si Si Si Si O O O O O O Si Si O O O Si Si Si Si O O O O O O Si Si O O O O O Hf O O Hf Hf O O O Hf Hf O Hf O Hf O O Hf O O O O O O O O O O Hf Hf O Hf O Hf Hf Hf O O Hf O O O O O O O O Hf O O O O O O Hf O O Hf O Hf Hf O Hf O Hf Hf Hf O O O O O Sn O Ti O O O Sn O O Sn O Sn Ti O O O O Sn Sn O O O", "tags": "011000001100101101111111010100100110011011101011111001101100001100000110122221121212221222111222221221211121111121112211121121211222111122212122111111111111111111111111", "positions_angstrom": [[5.218, 5.362, 7.789], [3.149, 6.413, 10.503], [8.189, 3.696, 8.994], [4.324, 3.213, 5.9], [1.137, 1.319, 5.715], [6.629, 0.207, 5.918], [0.399, 10.289, 7.87], [4.559, 6.758, 7.23], [2.964, 3.86, 9.841], [9.952, 0.456, 13.831], [2.836, 3.386, 5.258], [2.194, 7.564, 6.446], [0.999, 8.112, 9.577], [7.838, 1.337, 8.035], [1.691, 4.009, 8.817], [1.6, 5.666, 8.65], [4.456, 1.588, 6.028], [9.145, 9.4, 9.581], [9.146, 5.925, 9.912], [8.123, 3.912, 13.06], [9.001, 6.911, 12.512], [4.156, 10.043, 9.235], [2.944, 0.435, 9.905], [5.751, 2.864, 11.379], [0.028, 6.51, 5.297], [0.498, 0.065, 10.968], [10.154, 7.907, 7.451], [1.599, 6.662, 10.002], [5.563, 3.87, 5.024], [4.366, 4.037, 7.322], [8.606, 10.088, 13.623], [4.326, 9.26, 6.077], [7.028, 4.199, 5.725], [9.409, 4.701, 8.878], [8.553, 9.86, 12.019], [3.38, 8.829, 8.442], [7.637, 2.713, 5.934], [5.028, 9.463, 10.472], [2.744, 9.037, 11.653], [1.472, 2.885, 5.994], [5.237, 5.388, 9.364], [4.674, 9.771, 13.231], [4.393, 8.903, 11.896], [0.607, 7.782, 6.127], [3.991, 5.037, 10.347], [0.201, 0.11, 6.248], [9.378, 10.477, 10.796], [3.234, 5.826, 13.461], [9.32, 4.375, 12.058], [8.633, 3.154, 14.362], [0.514, 8.239, 16.424], [1.792, 2.91, 7.586], [9.182, 0.542, 5.937], [9.654, 5.874, 11.49], [7.764, 2.194, 9.376], [9.522, 5.233, 7.347], [6.242, 2.469, 9.884], [2.306, 0.959, 12.595], [10.381, 8.952, 8.683], [7.81, 1.194, 6.433], [5.103, 0.162, 6.47], [3.623, 8.076, 7.016], [0.178, 3.768, 9.358], [8.736, 1.424, 10.415], [5.194, 0.178, 8.078], [0.514, 9.245, 5.413], [6.644, 5.122, 7.02], [0.252, 3.848, 5.521], [9.777, 5.136, 5.76], [2.102, 0.022, 11.289], [0.756, 6.106, 11.279], [8.309, 4.967, 5.038], [7.539, 7.028, 19.824], [5.502, 8.526, 22.152], [5.503, 5.807, 21.967], [2.006, 7.062, 23.549], [2.005, 5.808, 21.967], [3.601, 9.799, 20.196], [8.99, 5.635, 19.812], [5.5, 1.806, 23.541], [7.428, 9.831, 20.228], [3.75, 0.513, 23.905], [0.267, 1.21, 18.576], [7.251, 9.644, 22.438], [0.252, 4.399, 22.455], [2.0, 3.281, 22.159], [1.978, 0.484, 19.839], [7.249, 2.954, 23.975], [8.999, 1.806, 23.543], [9.002, 3.285, 22.162], [0.268, 9.99, 20.408], [2.489, 4.467, 14.65], [4.932, 5.065, 15.366], [7.251, 8.208, 23.971], [1.996, 0.558, 21.954], [9.006, 5.812, 21.973], [8.999, 0.559, 21.954], [2.004, 8.528, 22.151], [2.578, 7.25, 19.222], [0.25, 2.953, 23.976], [5.5, 0.555, 21.953], [2.546, 2.255, 19.227], [3.752, 4.396, 22.448], [1.517, 2.689, 17.595], [1.411, 4.67, 18.004], [5.686, 5.736, 19.76], [3.754, 8.21, 23.97], [3.609, 8.636, 18.482], [5.582, 6.7, 16.626], [5.234, 5.926, 13.376], [8.714, 8.693, 14.446], [8.298, 2.167, 19.086], [5.503, 7.06, 23.55], [5.35, 7.613, 18.794], [4.868, 1.251, 15.367], [3.805, 4.877, 20.261], [7.249, 0.512, 23.91], [3.755, 5.765, 23.922], [8.736, 1.17, 16.362], [6.533, 2.69, 16.585], [10.289, 3.284, 16.558], [3.753, 9.645, 22.434], [6.25, 7.138, 14.652], [1.573, 5.968, 15.684], [7.253, 5.765, 23.928], [9.071, 9.634, 18.233], [9.003, 8.531, 22.16], [10.437, 6.731, 18.873], [9.047, 0.49, 19.818], [5.502, 3.28, 22.156], [0.26, 5.766, 23.931], [1.999, 1.806, 23.542], [1.113, 1.058, 16.055], [8.416, 3.02, 17.371], [6.748, 0.657, 16.016], [7.228, 4.557, 20.321], [0.254, 9.646, 22.436], [0.247, 0.511, 23.911], [9.005, 7.063, 23.556], [1.929, 5.505, 19.756], [7.252, 4.399, 22.453], [4.119, 3.17, 14.052], [3.75, 2.954, 23.971], [0.257, 8.209, 23.969], [4.811, 1.716, 11.793], [1.095, 3.329, 14.031], [4.062, 1.144, 13.507], [7.21, 5.205, 13.436], [8.214, 6.961, 14.248], [3.849, 7.828, 16.559], [0.204, 4.58, 20.421], [7.374, 7.409, 17.01], [10.458, 6.097, 16.964], [7.245, 0.262, 14.163], [5.55, 5.123, 17.897], [0.218, 10.086, 17.146], [2.099, 9.936, 18.036], [2.18, 7.927, 15.062], [4.845, 3.23, 15.838], [7.086, 2.962, 12.279], [3.124, 3.274, 16.431], [5.042, 7.446, 12.147], [9.256, 6.066, 15.348], [10.268, 2.09, 14.855], [7.264, 8.621, 18.585], [6.199, 9.936, 17.443], [4.932, 4.382, 11.562], [8.845, 4.918, 17.901]]}, "structure_after_r2SCAN": {"cell_angstrom": [10.5, 10.5, 29.0], "elements": "Si O O Si O O O O O O O O O O Si O O O O Si O Si O Si O O O Si O O Si O Si Si O O O O O Si O O Si Si Si Si Si O O O O O O Si Si O O O Si Si Si Si O O O O O O Si Si O O O O O Hf O O Hf Hf O O O Hf Hf O Hf O Hf O O Hf O O O O O O O O O O Hf Hf O Hf O Hf Hf Hf O O Hf O O O O O O O O Hf O O O O O O Hf O O Hf O Hf Hf O Hf O Hf Hf Hf O O O O O Sn O Ti O O O Sn O O Sn O Sn Ti O O O O Sn Sn O O O", "tags": "011000001100101101111111010100100110011011101011111001101100001100000110122221121212221222111222221221211121111121112211121121211222111122212122111111111111111111111111", "positions_angstrom": [[5.218, 5.362, 7.789], [3.173, 6.42, 10.52], [8.179, 3.717, 9.024], [4.324, 3.213, 5.9], [1.137, 1.319, 5.715], [6.629, 0.207, 5.918], [0.399, 10.289, 7.87], [4.559, 6.758, 7.23], [2.963, 3.859, 9.841], [9.84, 0.689, 14.018], [2.836, 3.386, 5.258], [2.194, 7.564, 6.446], [1.0, 8.105, 9.584], [7.838, 1.337, 8.035], [1.692, 4.008, 8.805], [1.641, 5.668, 8.625], [4.456, 1.588, 6.028], [9.148, 9.383, 9.619], [9.179, 5.947, 9.911], [8.091, 4.059, 13.023], [9.178, 6.999, 12.5], [4.148, 10.053, 9.22], [2.927, 0.454, 9.877], [5.756, 2.931, 11.369], [0.028, 6.51, 5.297], [0.467, 0.086, 10.956], [10.154, 7.907, 7.451], [1.63, 6.659, 9.968], [5.563, 3.87, 5.024], [4.366, 4.037, 7.322], [8.601, 10.211, 13.712], [4.326, 9.26, 6.077], [7.028, 4.199, 5.725], [9.412, 4.709, 8.872], [8.55, 9.999, 12.105], [3.38, 8.829, 8.442], [7.637, 2.713, 5.934], [4.98, 9.505, 10.516], [2.679, 9.084, 11.663], [1.472, 2.885, 5.994], [5.252, 5.368, 9.371], [4.499, 9.792, 13.319], [4.32, 8.958, 11.921], [0.607, 7.782, 6.127], [3.995, 5.034, 10.331], [0.201, 0.11, 6.248], [9.349, 10.502, 10.803], [3.216, 6.39, 14.021], [9.352, 4.429, 12.08], [8.441, 3.411, 14.437], [1.051, 8.815, 15.832], [1.792, 2.91, 7.586], [9.182, 0.542, 5.937], [9.72, 5.898, 11.465], [7.746, 2.214, 9.362], [9.522, 5.233, 7.347], [6.224, 2.5, 9.883], [2.252, 1.077, 12.505], [10.381, 8.952, 8.683], [7.81, 1.194, 6.433], [5.103, 0.162, 6.47], [3.623, 8.076, 7.016], [0.187, 3.79, 9.36], [8.715, 1.443, 10.407], [5.194, 0.178, 8.078], [0.514, 9.245, 5.413], [6.644, 5.122, 7.02], [0.252, 3.848, 5.521], [9.777, 5.136, 5.76], [2.059, 0.069, 11.239], [0.829, 6.051, 11.259], [8.309, 4.967, 5.038], [7.682, 7.317, 19.939], [5.782, 8.782, 22.24], [5.783, 6.062, 22.056], [2.285, 7.317, 23.637], [2.284, 6.063, 22.056], [3.859, 9.999, 20.239], [9.232, 6.014, 19.948], [5.78, 2.062, 23.629], [7.721, 10.034, 20.221], [4.03, 0.768, 23.994], [0.465, 1.41, 18.732], [7.531, 9.899, 22.526], [0.532, 4.654, 22.543], [2.279, 3.537, 22.247], [2.221, 0.694, 19.942], [7.529, 3.209, 24.063], [9.279, 2.062, 23.632], [9.282, 3.54, 22.25], [0.534, 10.164, 20.472], [2.341, 4.459, 14.605], [5.167, 5.066, 15.415], [7.531, 8.463, 24.06], [2.275, 0.813, 22.042], [9.286, 6.068, 22.062], [9.279, 0.815, 22.043], [2.284, 8.784, 22.239], [2.742, 7.492, 19.236], [0.53, 3.208, 24.065], [5.78, 0.811, 22.042], [2.801, 2.409, 19.163], [4.032, 4.652, 22.536], [1.552, 2.878, 17.731], [1.541, 4.816, 18.172], [5.978, 5.904, 19.883], [4.033, 8.465, 24.058], [3.9, 8.86, 18.601], [5.888, 6.733, 16.743], [5.32, 6.091, 13.481], [8.816, 8.779, 14.455], [8.317, 2.296, 19.226], [5.783, 7.315, 23.638], [5.512, 7.631, 18.742], [4.801, 1.405, 15.292], [4.084, 5.087, 20.305], [7.529, 0.767, 23.998], [4.035, 6.02, 24.011], [8.473, 1.618, 16.474], [6.189, 2.725, 16.853], [10.136, 3.596, 16.775], [4.033, 9.9, 22.522], [6.366, 7.243, 14.716], [1.456, 5.931, 15.804], [7.533, 6.02, 24.016], [9.332, 9.882, 18.155], [9.283, 8.786, 22.248], [10.424, 6.988, 18.595], [9.305, 0.704, 19.91], [5.782, 3.536, 22.244], [0.54, 6.021, 24.019], [2.279, 2.062, 23.63], [1.012, 1.388, 16.187], [8.053, 3.306, 17.668], [6.631, 0.792, 16.125], [7.547, 4.814, 20.432], [0.534, 9.902, 22.524], [0.527, 0.767, 23.999], [9.285, 7.318, 23.644], [2.241, 5.727, 19.863], [7.532, 4.654, 22.541], [3.918, 3.332, 13.97], [4.03, 3.209, 24.06], [0.537, 8.464, 24.058], [4.926, 1.687, 11.854], [0.852, 3.447, 14.172], [3.962, 1.216, 13.453], [7.225, 5.43, 13.246], [8.344, 7.068, 14.19], [4.044, 7.852, 16.581], [0.458, 4.965, 20.5], [7.578, 7.624, 17.046], [10.34, 5.729, 17.045], [7.211, 0.266, 14.34], [6.117, 5.185, 17.996], [0.543, 10.228, 17.184], [2.335, 10.101, 18.09], [2.473, 7.601, 15.41], [4.76, 3.308, 15.807], [7.071, 3.08, 12.262], [3.0, 3.518, 16.342], [4.982, 7.509, 12.206], [9.228, 6.127, 15.39], [9.973, 2.306, 15.102], [7.515, 8.831, 18.608], [6.167, 10.034, 17.584], [4.866, 4.401, 11.6], [8.787, 5.076, 18.174]]}, "run_times": ["melt and quench of 2 cells with the learned potential PET-MAD, 64 runs (168 atoms): 2,033 to 5,583 s each on 4 vCPUs (AMD EPYC, Intel Xeon).", "r²SCAN relaxation, 127 runs (168 atoms): 109 to 1,089 s each on 16 vCPUs (AMD EPYC, Intel Xeon).", "HSE06 single point, 3 runs (168 atoms): 490 to 1,494 s each on 16 vCPUs (AMD EPYC, Intel Xeon)."]}